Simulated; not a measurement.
{"formula": "Y5Te", "space_group": "P4/mmm", "property": "altermagnetism and spin splitting", "method": {"name": "r²SCAN", "program": "dft", "known_error": "Its classing of a given order agreed with a second analysis for all 137 antiferromagnets in our tests, so it is as sure as the calculated order and structure."}, "notes": ["These values belong to the calculated collinear order, which may well not be the real one, and another order would have others.", "The values leave out spin–orbit coupling.", "The remaining notes are on the crystal's structure and ground state.", "r²SCAN can give a metal moments that are too large, or that the real one lacks, and can choose the wrong order."], "values": {"is_altermagnet": false, "largest_spin_moment_within_a_sphere_μB": 0.35}, "structure": {"cell": {"a": 3.887, "c": 12.347}, "sites": [["Y", "1a", 0, 0, 0], ["Y", "2g", 0, 0, 0.3594], ["Y", "2h", 0.5, 0.5, 0.1818], ["Te", "1d", 0.5, 0.5, 0.5]], "relaxed_in": "r²SCAN", "starting_structure": "a calculated one from the Alexandria database"}, "ground_state": {"method": "r²SCAN", "program": "dft", "energy_above_hull_meV_per_atom": 109, "magnetic_order": "antiferromagnetic"}, "notes_on_the_results": {"notes": ["In the calculated order, spins are opposed in all of the Y2–Y2 pairs at 3.47 Å and in none at 3.89 Å. An element's sites are numbered as they come in the structure. The real crystal's pattern can be another.", "It isn't an altermagnet, since an inversion takes one spin's atoms to the other's, which makes the two spins' bands the same at every k-point. None of the orders that were searched is one."]}}